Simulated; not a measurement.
{"film": "amorphous SiOₓ with x = 1.75", "guest": "Ga", "charge": "+1", "method": "Plane-wave PAW DFT in our DFT code, at Γ, in fixed periodic cells with one added atom of the guest. Many starts were proposed by a learned potential, and r²SCAN found every structure here, with a cutoff of 330 eV, coarse grids and a held total spin. Energies are single points at those structures, with a free spin and the program's search for lower electronic states, in r²SCAN, r²SCAN+rVV10 and PBEsol at 570 eV, and in HSE06 and DD-PBE0 at 510 eV. (The cutoffs are smooth, and the program's warnings quote their upper ends, 10% higher.) Another method may prefer another site, spin or path than r²SCAN's. DD-PBE0 is PBE0 with 1/ε∞ of exact exchange, here 0.43. A full shell with a wide gap was tested for a magnetic state only in r²SCAN. There is no spin–orbit coupling, and no thermal or zero-point term. A cell's highest filled and lowest empty Kohn–Sham levels are given where they lie at the guest, shifted for its images, which can put them outside the gap.", "cells": "The film is modelled by 5 periodic cells, with no surface, which were chosen from 12 for a low energy and a wide gap. Each was built from chosen groups, with no dangling bond, by Wooten, Winer and Weaire's bond switching on our own rough springs, at a chosen 2.2 g/cm³, so its chemistry is assumed, and a deposited film has more defects. The learned potential PET-MAD-S 1.6 then relaxed each, with or without a brief anneal, and kept whichever of 30 or more local disturbances lowered it, and r²SCAN+rVV10 relaxed it to zero stress. This record uses 2 of them.", "check_against_measurements": "This film and charge haven't been checked. In the method's main check, which it missed, singly charged ions' barriers in SiO₂ and As₂Se₃ were about a quarter too low. Six looser comparisons were from 56% too low to 31% too high, and four disputed or doubtful measurements were missed by factors of 2 to 9.", "known_errors": "Cells' barriers scatter by a median 21% of their mean. A missed chain leaves a barrier too high, and a missed site too low. Searched twice as hard from another seed, 11 barriers under 2.8 eV moved by a mean of 7% (37% at worst). Higher ones are usually too high: 11 moved by a mean of 12% (39% at worst), mostly downwards. The RPA, at r²SCAN's structures, differed from 113 full shells' barriers by a mean of 4%, and VASP's r²SCAN from 14 barriers by 1%. In cells four times as large, 9 barriers at charge +1 moved by a mean of 1.4%, and 3 other saddles weren't found again. Real films have rarer and deeper traps, and other defects, than a few small cells do.", "film_alone": {"atoms_in_a_cell": {"Si": 40, "O": 70}, "density_g_per_cm3": 2.28, "r²SCAN_permittivity_at_Γ_as_a_median_of_three_cells": {"static": 4.16, "optical": 2.35}, "gap_at_Γ_eV": {"r²SCAN": 4.88, "r²SCAN+rVV10": 4.83, "PBEsol": 4.38, "HSE06": 5.78, "DD-PBE0": 8.06}}, "definitions": "A cell's barrier is the highest top on the lowest chain of hops found that takes the guest from its lowest site to a site at least 10 Å away, and counts from the lowest site. The search, in r²SCAN, pulled the guest from the low sites in many directions, ran elastic bands between some of them, converged the saddles that mattered, and relaxed to both sides of each. The other methods were run only at the first site and r²SCAN's one or two highest tops, so they can miss their own highest. It's that atom's own barrier, with no field and no other defect. The charge is the whole cell's, and the barrier has no correction for its images. The film's strain energy is that of its atoms as they stand, with the guest taken away, over the untouched film. Its lasting change compares the last site with the first, each emptied and relaxed. Two of the film's atoms count as bonded up to 0.33 Å over their covalent radii's sum, unless both are Si, Ge, B or P and they share two or more N, O or C neighbours. A bond is listed as broken or made only if their distance also changes by over 0.5 Å, and a metal's contacts with metals, Si or Ge aren't listed.", "this_charge's_mean_energy_over_the_stablest_at_mid-gap_eV": {"r²SCAN": 0.0, "HSE06": 0.0}, "mean_barrier_eV": {"r²SCAN": 0.62, "r²SCAN+rVV10": 0.61, "PBEsol": 0.53, "HSE06": 0.65, "DD-PBE0": 0.63}, "methods_spread_percent_of_r²SCAN's": 19, "methods_agree_on_the_cells'_order": true, "rates": {"about": "log₁₀ of the rate a second of such a move, from each method's mean barrier, with an assumed prefactor of 10¹³ a second, no field, and the film and the charge unchanged. An error of 0.2 eV is 1.5 powers of ten at 400 °C.", "100 °C": {"r²SCAN": 4.6, "r²SCAN+rVV10": 4.8, "PBEsol": 5.8, "HSE06": 4.2, "DD-PBE0": 4.5, "r²SCAN's_slowest_and_fastest_cells": [2.1, 7.3]}, "400 °C": {"r²SCAN": 8.4, "r²SCAN+rVV10": 8.4, "PBEsol": 9.0, "HSE06": 8.1, "DD-PBE0": 8.3, "r²SCAN's_slowest_and_fastest_cells": [6.9, 9.8]}}, "by_cell": {"cell 1": {"search": "140 pulls and 7 bands met 33 sites and 4 converged saddles, in 4,329 force calls, of which the last 3,663 gained little or nothing.", "barrier_eV": {"r²SCAN": 0.81, "r²SCAN+rVV10": 0.8, "PBEsol": 0.69, "HSE06": 0.86, "DD-PBE0": 0.82, "r²SCAN in VASP 6.6.1": 0.82}, "r²SCAN": {"lowest_site": {"film's_bonds_changed": "none", "neighbours_Å": "none (the nearest is O at 2.51)", "cell's_moment_μB": 0, "lowest_empty_level": {"over_the_film's_valence_edge_eV": 3.26, "share_on_the_guest": 0.6}, "film's_strain_energy_eV": 0.34, "atoms_within_3.6_Å_of_the_guest_xyz": "O 1.73 0.39 -1.77; O 0.49 -1.72 -1.93; O 0.94 -2.03 1.60; O 2.65 0.85 0.63; O -1.61 -2.22 1.66; Si 3.01 1.05 -0.97; Si 1.46 -0.79 -2.89; O -0.18 3.34 -0.38; Si -0.28 -3.10 1.39; O -0.22 -3.54 -0.16"}, "highest_top": {"distance_from_the_lowest_site_Å": 6.5, "film's_bonds_changed_since_then": "none", "neighbours_Å": "O 2.22, O 2.36", "cell's_moment_μB": 0, "lowest_empty_level": {"over_the_film's_valence_edge_eV": 3.09, "share_on_the_guest": 0.67}, "film's_strain_energy_eV": 0.66, "atoms_within_3.6_Å_of_the_guest_xyz": "O -0.76 -1.15 -1.74; O -0.44 1.31 -1.91; O 0.32 -0.39 2.66; O 1.86 1.41 1.38; Si -1.28 0.12 -2.67; O -0.74 -2.54 1.45; Si 0.85 1.16 2.67; Si 0.44 -2.00 2.42; O 1.85 -2.27 1.67; O -0.38 2.19 2.55; Si -0.07 -2.55 -2.28; O 0.24 3.40 -0.39; Si -0.20 2.94 -1.87; O 0.96 -3.16 -1.23"}, "hops": [{"top_eV": 0.25, "neighbours_at_the_top_Å": "none (the nearest is O at 2.68)", "next_site_eV": 0.14, "neighbours_there_Å": "O 2.43", "guest_moves_Å": 4.9, "film's_largest_move_Å": 0.2, "lesser_sites_passed": 1}, {"top_eV": 0.81, "neighbours_at_the_top_Å": "O 2.22, O 2.36", "next_site_eV": 0.04, "neighbours_there_Å": "O 2.38, O 2.48", "guest_moves_Å": 5.7, "film's_largest_move_Å": 0.2, "lesser_sites_passed": 2}], "film's_bonds_changed_at_the_end": "none", "lasting_change_in_the_film_eV": 0.0}}, "cell 2": {"search": "182 pulls and 4 bands met 29 sites and 13 converged saddles, in 4,381 force calls, of which the last 3,575 gained little or nothing.", "barrier_eV": {"r²SCAN": 0.42, "r²SCAN+rVV10": 0.42, "PBEsol": 0.38, "HSE06": 0.44, "DD-PBE0": 0.45}, "r²SCAN": {"lowest_site": {"film's_bonds_changed": "none", "neighbours_Å": "O 2.41, O 2.47", "cell's_moment_μB": 0, "lowest_empty_level": {"over_the_film's_valence_edge_eV": 3.28, "share_on_the_guest": 0.6}, "film's_strain_energy_eV": 0.33, "atoms_within_3.6_Å_of_the_guest_xyz": "O 1.68 -1.73 -0.06; O 1.94 0.23 -1.51; O -1.11 0.38 -2.72; O 1.15 1.66 2.29; Si 2.67 -1.21 -1.25; O 0.47 3.28 0.18; O -3.14 -0.21 -1.09; O -1.22 2.49 2.02; O 0.19 -3.11 1.50; Si 0.30 2.98 1.77; Si -2.39 -0.62 -2.48; Si 1.42 -3.26 0.48"}, "highest_top": {"distance_from_the_lowest_site_Å": 5.0, "film's_bonds_changed_since_then": "none", "neighbours_Å": "none (the nearest is O at 2.48)", "cell's_moment_μB": 0, "lowest_empty_level": {"over_the_film's_valence_edge_eV": 3.11, "share_on_the_guest": 0.65}, "film's_strain_energy_eV": 0.35, "atoms_within_3.6_Å_of_the_guest_xyz": "O -0.58 0.01 -2.42; O -1.59 2.05 0.70; O -2.69 -0.33 0.48; O 0.82 2.09 -1.96; Si 0.85 0.71 -2.83; Si -2.53 0.96 1.46; O 2.03 -0.25 -2.32; O 0.75 -0.06 3.10; O -1.77 0.58 2.82; O 2.70 1.10 1.90; O 3.57 0.02 -0.26; O -2.77 -1.28 -1.90"}, "hops": [{"top_eV": 0.41, "neighbours_at_the_top_Å": "O 2.47", "next_site_eV": 0.35, "neighbours_there_Å": "none (the nearest is O at 2.49)", "guest_moves_Å": 4.1, "film's_largest_move_Å": 0.1, "lesser_sites_passed": 1}, {"top_eV": 0.42, "neighbours_at_the_top_Å": "none (the nearest is O at 2.48)", "next_site_eV": 0.31, "neighbours_there_Å": "O 2.34", "guest_moves_Å": 2.4, "film's_largest_move_Å": 0.2}, {"top_eV": 0.38, "neighbours_at_the_top_Å": "O 2.31", "next_site_eV": 0.2, "neighbours_there_Å": "none (the nearest is O at 2.50)", "guest_moves_Å": 2.7, "film's_largest_move_Å": 0.1}, {"top_eV": 0.35, "neighbours_at_the_top_Å": "none (the nearest is O at 2.48)", "next_site_eV": 0.2, "neighbours_there_Å": "O 2.47", "guest_moves_Å": 3.3, "film's_largest_move_Å": 0.1}, {"top_eV": 0.3, "neighbours_at_the_top_Å": "O 2.44", "next_site_eV": 0.23, "neighbours_there_Å": "none (the nearest is O at 2.49)", "guest_moves_Å": 2.8, "film's_largest_move_Å": 0.2}], "film's_bonds_changed_at_the_end": "none", "lasting_change_in_the_film_eV": 0.0}}}, "run_times": ["further relaxations at one charge, in r²SCAN at the searches' cutoff, in our DFT code, 2 runs (111 atoms): 1,648 to 3,178 s each on 8 vCPUs (Intel Xeon).", "a stretch of the search for hops, in r²SCAN at the searches' cutoff, in our DFT code, 4 runs (111 atoms): 2,258 to 7,463 s each on 16 vCPUs (Intel Xeon).", "single points in r²SCAN, with the search for lower states, in our DFT code, 5 runs (110 to 111 atoms): 140 to 420 s each on 8 vCPUs (AMD EPYC 9755, Intel Xeon).", "single points in r²SCAN, then r²SCAN+rVV10, then PBEsol, with the search for lower states, in our DFT code, 5 runs (111 atoms): 73 to 128 s each on 8 vCPUs (AMD EPYC 9755, Intel Xeon).", "single points in HSE06, then DD-PBE0, with the search for lower states, in our DFT code, 5 runs (111 atoms): 14 to 16 s each on one H100.", "relaxations of the film with the guest taken out, in r²SCAN at the searches' cutoff, in our DFT code, 2 runs (110 atoms): 125 to 127 s each on 4 vCPUs (AMD EPYC 9755)."]}